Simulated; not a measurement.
{"formula": "MgFe4Rh5", "space_group": "P4/mmm", "property": "magnetic moments under pressure", "method": {"name": "r²SCAN, from cells of slightly less and more volume with the shape and atoms relaxed, at 0 K", "program": "dft", "known_error": "In our tests of r²SCAN on three strongly magnetic metals, the net moment's fall with pressure was within 12% of the measured one in two of them, but three times too small in YFe₂, and in 29 crystals whose d ln m/d ln V was 1 or more, another meta-GGA found no magnetic order in half, and typically differed by a factor of two in the rest."}, "notes": ["The remaining notes are on the crystal's structure and ground state.", "r²SCAN puts the magnetic metals Cr, Fe and Co too low in energy beside many of their compounds, so one that has been made can seem unstable, most of all where that element is among its competing phases.", "r²SCAN can give a metal moments that are too large, or that the real one lacks, and can choose the wrong order."], "caution": "The crystal's structure or ground state is in some doubt; see the notes after the results.", "values": {"log_moment_slope_with_log_volume": 0.25, "hydrostatic_bulk_modulus_GPa": 187}, "structure": {"cell": {"a": 3.007, "c": 15.155}, "sites": [["Mg", "1a", 0, 0, 0], ["Fe", "2g", 0, 0, 0.202], ["Fe", "2g", 0, 0, 0.4011], ["Rh", "1d", 0.5, 0.5, 0.5], ["Rh", "2h", 0.5, 0.5, 0.1107], ["Rh", "2h", 0.5, 0.5, 0.3038]], "relaxed_in": "r²SCAN", "starting_structure": "a calculated one from the Alexandria database"}, "ground_state": {"method": "r²SCAN", "program": "dft", "energy_above_hull_meV_per_atom": 5, "magnetic_order": "ferromagnetic"}, "notes_on_the_results": {"notes": ["With 2% less and more volume (steps of 0.02 in ln V), and the shape and atoms relaxed, in the same magnetic order, the pressure changes by +3.92 and −3.55 GPa, which is a bulk modulus of 187 GPa. Each 1% of volume changes a by 0.31% and c by 0.38%.", "The integral of the spin density's size, which is 1.96 μB per atom, changes by −0.51% when squeezed and by +0.49% when stretched, so d ln m/d ln V is 0.25. The net moment changes by −0.050 and +0.046 μB per formula unit.", "The remaining notes are on the crystal's structure and ground state.", "The ground state leaves out spin–orbit coupling, which is strong on Rh, and can change or remove the moments, and with them the order and any gap."]}, "run_times": {"this_property": ["r²SCAN relaxation in a fixed cell, 5 runs (10 atoms, 676 k-points, spin-polarised): from 19 s (2 steps) to 30 s (4 steps) on 16 vCPUs (AMD EPYC), summing to 2.0 min."]}}